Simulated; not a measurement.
{"formula": "BiP2O6", "space_group": "Cmcm", "property": "electric field gradients and quadrupole couplings", "method": {"name": "r²SCAN", "program": "dft", "known_error": "In our tests on 74 crystals, 83 quadrupole couplings of various elements lay typically 10% from the measured ones, and within 25% four times in five, though small ones can be far off."}, "notes": ["The gradients are for atoms at rest. Vzz is the tensor's principal value of largest size. A coupling is the size of eQVzz/h, for the isotope's tabulated quadrupole moment Q (Stone, IAEA, INDC(NDS)-0833, 2021, and for Bi arXiv:2503.19488). A site's number counts its element's sites in the structure's order. The gradients are calculated with harder PAW data than usual, which can change the gradients at elements other than Bi by about a tenth.", "Spin–orbit coupling is left out, which can move the gradients at and beside Bi. In our tests it moved some heavy elements' by next to nothing, and Bi's in Bi₂Se₃ by over half."], "caution": "Some of these results are doubtful; see the notes after them.", "values": {"sites": {"Bi": {"Vzz_1e21_V_per_m2": -155, "asymmetry": 0.23, "Vzz_axis": "along c", "isotope": "209Bi", "quadrupole_coupling_size_MHz": 1577, "highest_NQR_line_MHz": 262}, "P": {"Vzz_1e21_V_per_m2": -7.64, "asymmetry": 0.29}, "O1": {"Vzz_1e21_V_per_m2": 14.2, "asymmetry": 0.3, "isotope": "17O", "quadrupole_coupling_size_MHz": 8.79, "highest_NQR_line_MHz": 2.59}, "O2": {"Vzz_1e21_V_per_m2": 10.3, "asymmetry": 0.2, "isotope": "17O", "quadrupole_coupling_size_MHz": 6.37, "highest_NQR_line_MHz": 1.9}, "O3": {"Vzz_1e21_V_per_m2": 9.3, "asymmetry": 0.15, "isotope": "17O", "quadrupole_coupling_size_MHz": 5.75, "highest_NQR_line_MHz": 1.72}}}, "structure": {"cell": {"a": 11.295, "b": 9.226, "c": 5.028}, "sites": [["Bi", "4c", 0, 0.0946, 0.25], ["P", "8g", 0.201, 0.4147, 0.25], ["O", "8e", 0.354, 0, 0], ["O", "8g", 0.1478, 0.2669, 0.25], ["O", "8g", 0.1677, 0.9247, 0.25]], "relaxed_in": "r²SCAN", "starting_structure": "a calculated one from the Alexandria database"}, "ground_state": {"method": "r²SCAN", "program": "dft", "energy_above_hull_meV_per_atom": 106, "magnetic_order": "none"}, "notes_on_the_results": {"notes": ["By Löwdin's projections, Bi's p orbital along the axis of Vzz holds 0.96 electrons, and the two across it 0.46 each on average. These counts move charge from anions to cations, so they compare only between sites with like neighbours, and to about 0.03 electron. In our tests such counts followed large changes of a gradient, but not always those of about 10%.", "At P, O1, O2 and O3, a coarser mesh of k-points may change the gradient by up to a quarter, or by 0.04 × 10²¹ V/m² where it is small.", "The remaining notes are on the crystal's structure and ground state.", "The ground state's bands, in r²SCAN, touch or overlap only slightly, and that functional can close a real gap."]}, "run_times": {"this_property": ["r²SCAN single point with electric field gradients, 2 runs (18 atoms, 800 eV cutoff): 23 s (336 k-points) and 36 s (686 k-points) on 16 vCPUs (AMD EPYC).", "r²SCAN single point (18 atoms, 336 k-points): 12 s on 16 vCPUs (AMD EPYC).", "Together these used 19 vCPU-minutes."]}}